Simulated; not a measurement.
{"formula": "Ca2(Se2O5)(SeO3)", "space_group": "P-1", "property": "Seebeck coefficient against doping and temperature", "of": {"carriers": "electrons"}, "method": {"name": "Boltzmann equation at a constant relaxation time, on r²SCAN's bands with spin–orbit coupling", "program": "The DFT code and BoltzTraP2 26.3.1", "known_error": "In our only tests with gaps over 1 eV in r²SCAN, on three oxides and TiCoSb, whose gaps reach 2.2 eV, it fell short of all 14 measured coefficients, typically by a third. Our checks add no k-points between the lines that a note describes, so a value can occasionally be off by several times what they show, above all where many bands cross near an edge, as in a supercell."}, "notes": ["Each mass is that of one parabolic band with as many electrons and the same conductivity or Seebeck coefficient.", "While one sign of carrier conducts, the coefficient depends on how the relaxation time changes with energy, and not on its length. The second set of values has scattering in proportion to the density of states, which in doped crystals missed measurements by more, nearly always falling short, and sometimes had the wrong sign.", "The highest power factor is sought among the dopings of 10¹⁷ to 10²¹ per cm³ that give the coefficient the carriers' own sign, and leave the Fermi level within 0.5 eV of the gap.", "Doping only moves the Fermi level in the static crystal's bands, which is crude at 10²¹ per cm³. Phonon drag and polarons are left out, and whether the crystal can be so doped or so heated isn't calculated.", "The remaining notes are on the crystal's structure and ground state.", "The gap in r²SCAN is typically 20 to 30% too narrow, by our tests."], "caution": "Some of these results are doubtful; see the notes after them.", "values": {"net_doping_per_cm3": [1e+18, 1e+19, 1e+20, 1e+21], "seebeck_coefficient_microvolt_per_K": {"300 K": [-656, -458, -260, -80], "600 K": [-711, -512, -314, -113], "900 K": [-730, -531, -332, -125]}, "seebeck_coefficient_with_scattering_by_density_of_states_microvolt_per_K": {"300 K": [-635, -437, -239, -56], "600 K": [-692, -493, -295, -99], "900 K": [-718, -519, -320, -118]}, "seebeck_coefficient_by_axis_microvolt_per_K": {"best conducting": {"300 K": [-660, -462, -265, -85], "600 K": [-716, -518, -319, -118], "900 K": [-734, -535, -336, -129]}, "second": {"300 K": [-634, -435, -237, -38], "600 K": [-675, -477, -277, -67], "900 K": [-694, -496, -296, -84]}, "third": {"300 K": [-642, -444, -246, -59], "600 K": [-690, -491, -292, -86], "900 K": [-710, -511, -312, -104]}}, "conductivity_over_relaxation_time_1e18_per_ohm_m_s": {"300 K": [0.012, 0.12, 1.2, 10], "600 K": [0.0099, 0.099, 0.97, 8.4], "900 K": [0.008, 0.08, 0.79, 6.7]}, "conductivity_over_relaxation_time_by_axis_1e18_per_ohm_m_s": {"best conducting": {"300 K": [0.03, 0.3, 2.9, 26], "600 K": [0.025, 0.25, 2.5, 22], "900 K": [0.021, 0.21, 2.1, 18]}, "second": {"300 K": [0.0049, 0.049, 0.47, 3.0], "600 K": [0.0032, 0.031, 0.3, 2.0], "900 K": [0.0022, 0.022, 0.21, 1.5]}, "third": {"300 K": [0.0015, 0.015, 0.15, 1.1], "600 K": [0.0011, 0.011, 0.11, 0.79], "900 K": [0.0008, 0.0079, 0.077, 0.6]}}, "fermi_level_above_the_conduction_band_bottom_eV": {"300 K": [-0.14, -0.08, -0.02, 0.08], "600 K": [-0.33, -0.21, -0.09, 0.06], "900 K": [-0.54, -0.36, -0.18, 0.03]}, "conductivity_mass_in_electron_masses": {"300 K": [2.3, 2.3, 2.4, 2.8], "600 K": [2.9, 2.9, 2.9, 3.4], "900 K": [3.5, 3.5, 3.6, 4.2]}, "seebeck_mass_in_electron_masses": {"300 K": [3.5, 3.5, 3.4, 2.8], "600 K": [2.7, 2.7, 2.6, 2.1], "900 K": [2.1, 2.1, 2.0, 1.6]}, "highest_power_factor_over_relaxation_time_1e10_W_per_m_K2_s": {"300 K": 9.8, "600 K": 14, "900 K": 13}, "doping_at_that_power_factor_per_cm3": {"300 K": 3e+20, "600 K": 4e+20, "900 K": 5e+20}, "seebeck_coefficient_at_that_power_factor_microvolt_per_K": {"300 K": -171, "600 K": -188, "900 K": -196}, "gap_of_these_bands_eV": 3.94}, "structure": {"cell": {"a": 5.521, "b": 8.255, "c": 8.725, "alpha": 92.8, "beta": 95.91, "gamma": 97.33}, "sites": [["Ca", "2i", 0.2079, 0.3392, 0.0381], ["Ca", "2i", 0.258, 0.5442, 0.6525], ["Se", "2i", 0.225, 0.1774, 0.4207], ["Se", "2i", 0.2734, 0.9435, 0.8177], ["Se", "2i", 0.3242, 0.6899, 0.2396], ["O", "2i", 0.0054, 0.0222, 0.3112], ["O", "2i", 0.0484, 0.3147, 0.4782], ["O", "2i", 0.0484, 0.5733, 0.1788], ["O", "2i", 0.1819, 0.7547, 0.8702], ["O", "2i", 0.2486, 0.0731, 0.9628], ["O", "2i", 0.3674, 0.2668, 0.2798], ["O", "2i", 0.4114, 0.6267, 0.4159], ["O", "2i", 0.4903, 0.4178, 0.86]], "relaxed_in": "r²SCAN", "starting_structure": "a calculated one from the Materials Project"}, "ground_state": {"method": "r²SCAN", "program": "dft", "energy_above_hull_meV_per_atom": 0, "magnetic_order": "none"}, "notes_on_the_results": {"notes": ["The bands have a gap of 3.94 eV, against a gap of 3.94 eV without spin–orbit coupling.", "Within 0.3 eV of their bottom, the conduction bands have minima at Γ (one valley).", "The sums count the calculated bands' states within 1.2 eV of the band edges, with BoltzTraP2's limit on the Fermi function's argument (fd._FD_XMAX) set to 60. For the second set, our script finds the mean squared velocity at each energy in bins of 0.005 meV, on up to eight randomly shifted k-meshes.", "BoltzTraP2 interpolated the bands from 747 k-points that symmetry leaves distinct, and misses further points near the edges by about 1 meV. The crystal's lattice planes lie up to 8.7 Å apart, so each k-point near a band edge was put on a line of 16 across the zone, at right angles to those planes. As a check, the sums were repeated with lines of half as many, and with a Fourier series that is smoother from one line to the next, each time with other random shifts. That changes the given tables of Seebeck coefficients and conductivities by 1% or less, with a coefficient's size taken as at least 86 μV/K and at most 500.", "The values without an axis are for grains of all orientations side by side. In so low a symmetry the axes are the conductivity's principal ones, which are found anew at each doping and temperature. It can conduct under 5% as well along the third as it does at best, so the coefficient there is of little use."]}, "run_times": {"this_property": ["r²SCAN+SOC single point with band energies, 3 runs (26 atoms, 24 k-points): from 78 s (bands at 58 k-points) to 1.8 min (bands at 116 k-points) on 16 vCPUs (AMD EPYC), summing to 4.7 min.", "r²SCAN+SOC single point with band energies, 3 runs (26 atoms, 24 k-points): from 4.7 min to 5.1 min (both of those: bands at 167 k-points) on 16 vCPUs (Intel Xeon), summing to 15 min.", "BoltzTraP2, band interpolation and Boltzmann transport, 3 runs (26 atoms, 17 bands): from 15 s (375 irreducible k-points) to 22 s (747 irreducible k-points) on 4 vCPUs (AMD EPYC), summing to 57 s.", "BoltzTraP2, band interpolation and search for valleys (26 atoms, 17 bands, 251 irreducible k-points): 2 s on 4 vCPUs (AMD EPYC).", "Together these used 5.2 vCPU-hours."]}}